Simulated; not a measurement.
{"formula": "Bi4Ta2O11", "space_group": "P-1", "property": "point defect", "of": {"defect": "interstitial Ta"}, "method": {"name": "DD-RSH-CAM supercell at one k-point, with the atoms held where r²SCAN left them after a search in PBEsol, and corrected for its size", "program": "VASP 6.6.1, with our DFT code for the band gap and the permittivities, and pydefect 0.10.1 for the correction", "known_error": "This sort of defect wasn't checked systematically, but donors' levels deeper than 0.1 eV were 0.4 eV from measured ones on average, and anion vacancies' 0.2 eV."}, "notes": ["Charges from +5 to +1 were calculated, in a supercell of 68 atoms whose images lie 10.1 Å apart. There, at one mean-value k-point, away from Γ, VASP relaxed 13 defect structures with PBEsol, and then, with r²SCAN, the best at each charge that the defect held. A relaxation stops, often at its first step in the second functional, once it is predicted to gain under 4 meV more in the first or 8 meV in the second, and that gain is counted. One that runs out of steps may have up to 50 meV left. The size correction (after Kumagai and Oba) uses a static permittivity of 33 to 89 by axis.", "Only its likeliest places were calculated, so a lower one may have been missed. Only the nearest neighbours are listed, so longer bonds may be left out.", "The remaining notes are on the crystal's structure and ground state.", "With spin–orbit coupling a gap in r²SCAN is usually too narrow, so it needn't be nearer the real one than the gap without."], "caution": "Some of these results are doubtful; see the notes after them.", "values": {"host_band_gap_eV": 4.67, "stable_charges": null, "transition_levels": [{"charges": "+5/+3", "above_valence_band_eV": 3.06, "below_conduction_band_eV": 1.61}, {"charges": "+3/+1", "above_valence_band_eV": 3.64, "below_conduction_band_eV": 1.03}, {"charges": "+1/0", "above_valence_band_eV": null, "below_conduction_band_eV": null}]}, "structure": {"cell": {"a": 6.613, "b": 7.668, "c": 9.942, "alpha": 79.01, "beta": 89.57, "gamma": 89.87}, "sites": [["Bi", "2i", 0.0679, 0.0488, 0.3169], ["Bi", "2i", 0.1096, 0.5459, 0.3317], ["Bi", "2i", 0.2491, 0.8732, 0.023], ["Bi", "2i", 0.2644, 0.3749, 0.0196], ["Ta", "2i", 0.4105, 0.2024, 0.6906], ["Ta", "2i", 0.4155, 0.703, 0.6865], ["O", "2i", 0.0408, 0.0875, 0.1049], ["O", "2i", 0.0947, 0.6131, 0.118], ["O", "2i", 0.1316, 0.2576, 0.651], ["O", "2i", 0.1315, 0.6565, 0.673], ["O", "2i", 0.2832, 0.2691, 0.2623], ["O", "2i", 0.2862, 0.8542, 0.2629], ["O", "2i", 0.3428, 0.9464, 0.713], ["O", "2i", 0.3884, 0.1754, 0.8947], ["O", "2i", 0.4123, 0.6335, 0.9014], ["O", "2i", 0.4821, 0.4537, 0.685], ["O", "2i", 0.4941, 0.7823, 0.4998]], "relaxed_in": "r²SCAN", "starting_structure": "a calculated one from the Materials Project"}, "ground_state": {"method": "r²SCAN", "program": "our DFT code", "energy_above_hull_meV_per_atom": 0, "magnetic_order": "none"}, "notes_on_the_results": {"notes": ["VASP then ran DD-RSH-CAM on five of the defect's structures and on the perfect cell, with the atoms held. Those are the states that were stable in r²SCAN or might become so, and the hybrid hasn't tested any other charge. The valence-band top is the perfect cell's highest level, moved by r²SCAN's step from its k-point to the true top, and the gap of 4.7 eV is DD-RSH-CAM's by our DFT code. These values leave out spin–orbit coupling, which narrows the ground state's gap by 0.38 eV. DD-RSH-CAM's share of exact exchange falls from 100% at short range to 18% at long range, which is the inverse of the crystal's electronic permittivity, and is half way between at 0.4 Å. Where a band edge is made of d levels whose shell isn't full, DD-RSH-CAM's gap can be far too wide: by 1 to 3 eV in the monoxides from MnO to NiO (Liu et al., 2020, J. Phys.: Condens. Matter 32, 015502). In our tests it is 0.7 eV too wide in TiO₂, whose shell is empty, and in LiCoO₂, whose cobalt has no moment, it is 6.5 eV where HSE06 gives 4.2.", "The study in r²SCAN has these doubts. No charge more negative than +1 was calculated. The defect may rearrange again to take more carriers, so which of those are stable isn't known. The hybrid ran only on its structures, so a level beside a charge of 0 isn't settled here either.", "As the Fermi level rises through the gap, the defect's charge seems to go from +5 to +3, then +1, then 0. (+5/+3) lies 3.06 eV above the valence-band top and 1.61 eV below the conduction-band bottom. It takes more than one electron at once (negative U), and there the charge +4 lies 0.12 eV higher. (+3/+1) lies 3.64 eV above the valence-band top and 1.03 eV below the conduction-band bottom. It takes more than one electron at once (negative U), and there the charge +2 lies 0.29 eV higher. (+1/0) isn't settled: at a charge of 0, its electron might trap itself in so polar a crystal, and no distortion that would trap it was calculated. It isn't known whether the defect can turn negative.", "Counting from the valence-band top, the study from r²SCAN's energies, in HSE06's gap of 4.1 eV, has (+5/+4) at 2.46 eV; (+4/+3) at 2.53 eV; (+3/+1) at 3.15 eV; (+1/0) not settled. That puts (+5/+4) 1.59 eV, (+4/+3) 1.52 eV and (+3/+1) 0.91 eV below HSE06's conduction-band bottom. Not all of that study's levels are settled.", "At a charge of +3, it has 5 O at 1.91 to 2.09 Å, and one Bi atom has moved 0.8 Å away from it. At a charge of +1, it has 5 O at 1.95 to 2.18 Å, and one Bi atom has moved 0.9 Å away from it. At a charge of +5, it has 7 O at 1.99 to 2.33 Å, and one Bi atom has moved 1.0 Å away from it.", "At a charge of +4, DD-RSH-CAM leaves a force of 0.9 eV/Å, net of any in the perfect cell, on an atom of a localised state that misses being stable by 0.12 eV, so that state might gain up to some tenths of an eV by relaxing.", "Where Ta has a partly filled d or f shell, its levels are less sure, since its structures and spins are r²SCAN's, and a hybrid too can misplace such a shell. At a charge of +5 the correction for the cell's size is 1.0 eV. It takes the charge as a point, and hasn't been tested here at so high a charge, so what rests on that state is less sure than usual.", "The remaining notes are on the crystal's structure and ground state.", "The ground state's band edges weren't searched for again with spin–orbit coupling, so its gap with that may be too wide.", "Without spin–orbit coupling, a wide gap in r²SCAN of an oxide of Bi is typically within about 10% of the measured edge of absorption."]}, "run_times": {"this_property": ["Our DFT code, r²SCAN DFPT permittivity and Born charges with their ground state (34 atoms, 18 k-points, further k-points of its own for the field's response): 47 s on 16 vCPUs (AMD EPYC).", "Our DFT code, RPA@r²SCAN dielectric matrix at one q-point with its ground state (34 atoms, 2 k-points, 2,064 empty bands, 150 eV screening cutoff): 2.0 min on 16 vCPUs (AMD EPYC).", "Our DFT code, DD-RSH-CAM single point (34 atoms, 18 k-points): 6.2 min on 16 vCPUs (AMD EPYC).", "Our DFT code, DD-RSH-CAM's screened stand-in single point with band energies (34 atoms, 18 k-points, bands at 2 k-points): 6.0 min on 16 vCPUs (AMD EPYC).", "Our DFT code, r²SCAN single point (34 atoms, 18 k-points): 9 s on 16 vCPUs (AMD EPYC).", "Our DFT code, HSE06 single point with band energies (34 atoms, 18 k-points, bands at 2 k-points): 4.4 min on 16 vCPUs (AMD EPYC).", "Our DFT code, r²SCAN single point with band energies (34 atoms, 48 k-points, bands at 4 k-points): 16 s on 16 vCPUs (AMD EPYC).", "Our DFT code, r²SCAN DFPT Γ-point phonons, permittivity and Born charges with their ground state (34 atoms, 18 k-points, further k-points of its own for the field's response): 2.5 min on 16 vCPUs (AMD EPYC).", "pydefect, finite-size charge corrections, 23 runs: 2 to 4 s each on 4 vCPUs, summing to 57 s.", "Its runs, timed or not, include those on the perfect crystal, and the semilocal search for the defect's structures."]}}